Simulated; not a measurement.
{"formula": "C15H15AsMoO3Si", "space_group": "P-1", "property": "band gap", "method": {"name": "HSE06, without phonons or spin–orbit coupling, but for the values that name the coupling", "program": "dft", "known_error": ""}, "notes": ["Coordinates of k are in the reciprocal axes of the conventional cell."], "values": {"band_gap_eV": 2.74, "gap_type": "direct", "valence_top_at": "zone-boundary point k = (0.5, 0, 0)", "conduction_bottom_at": "zone-boundary point k = (0.5, 0, 0)", "least_direct_gap_eV": 2.74, "band_gap_with_spin_orbit_eV": 2.73}, "structure": {"cell": {"a": 6.896, "b": 10.624, "c": 11.286, "alpha": 70.33, "beta": 87.66, "gamma": 83.22}, "sites": [["Mo", "2i", 0.0204, 0.1743, 0.2726], ["H", "2i", 0.0686, 0.4609, 0.7273], ["H", "2i", 0.0684, 0.6119, 0.1358], ["H", "2i", 0.0638, 0.6751, 0.2625], ["H", "2i", 0.1523, 0.3632, 0.5241], ["H", "2i", 0.1972, 0.2111, 0.9034], ["H", "2i", 0.2262, 0.9806, 0.8978], ["H", "2i", 0.2756, 0.5042, 0.5106], ["H", "2i", 0.3068, 0.7867, 0.0914], ["H", "2i", 0.3548, 0.8235, 0.2927], ["H", "2i", 0.3578, 0.1728, 0.4497], ["H", "2i", 0.365, 0.9634, 0.4132], ["H", "2i", 0.4107, 0.3477, 0.5263], ["H", "2i", 0.3592, 0.5364, 0.7274], ["H", "2i", 0.4652, 0.374, 0.7358], ["H", "2i", 0.4902, 0.4337, 0.8629], ["Si", "2i", 0.2848, 0.4632, 0.3089], ["C", "2i", 0.0666, 0.5833, 0.2384], ["C", "2i", 0.1135, 0.9897, 0.6733], ["C", "2i", 0.1256, 0.7699, 0.6002], ["C", "2i", 0.1942, 0.7388, 0.8453], ["C", "2i", 0.2315, 0.1264, 0.9887], ["C", "2i", 0.2478, -0.0023, 0.9854], ["C", "2i", 0.263, 0.1515, 0.1015], ["C", "2i", 0.2804, 0.4142, 0.4838], ["C", "2i", 0.2844, 0.3077, 0.2636], ["C", "2i", 0.2934, 0.8877, 0.0955], ["C", "2i", 0.3091, 0.0395, 0.2136], ["C", "2i", 0.3218, 0.9077, 0.2069], ["C", "2i", 0.3347, 0.0551, 0.3338], ["C", "2i", 0.3329, 0.1782, 0.3537], ["C", "2i", 0.4865, 0.4625, 0.7604], ["As", "2i", 0.2289, 0.3367, 0.0944], ["O", "2i", 0.1925, 0.0857, 0.6474], ["O", "2i", 0.2149, 0.7387, 0.5225], ["O", "2i", 0.3136, 0.6865, 0.921]], "relaxed_in": "r²SCAN+rVV10", "starting_structure": "a measured one from the Crystallography Open Database"}, "ground_state": {"method": "r²SCAN+rVV10", "program": "dft", "energy_above_hull_meV_per_atom": 317, "band_gap_eV": 2.1, "magnetic_order": "none"}, "notes_on_the_results": {"notes": ["The gap with spin–orbit coupling is HSE06's, less the 0.01 eV that the coupling takes from the gap in r²SCAN on this structure.", "The remaining notes are on the crystal's structure and ground state.", "Its volume ends 5% smaller than in the measured structure from which it began. The calculation leaves out thermal and zero-point expansion."]}, "run_times": {"this_property": ["HSE06 single point with band energies (72 atoms, 12 k-points, bands at 4 k-points): 65 s on 32 vCPUs (Intel Xeon).", "r²SCAN single point, 2 runs (72 atoms): 22 s (12 k-points) and 46 s (60 k-points) on 16 vCPUs (Intel Xeon).", "r²SCAN single point with band energies, 2 runs (72 atoms, 12 k-points): 24 s (bands at 38 k-points) and 53 s (bands at 70 k-points) on 16 vCPUs.", "r²SCAN+SOC single point with band energies (72 atoms, 12 k-points, with a search for the band edges over many further k-points): 1.9 min on 16 vCPUs (Intel Xeon).", "Together these used 1.7 vCPU-hours.", "Of these, the runs added for a study of the band edges with spin–orbit coupling (methods run: r²SCAN, r²SCAN+SOC) used 69 vCPU-minutes.", "A calculation may also rest on runs that weren't added for it."]}}